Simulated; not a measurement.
{"formula": "PuO2Cl2", "space_group": "Pnma", "property": "relaxed structure and formation energy", "method": {"name": "r²SCAN+U (U = 1 eV on Pu)", "program": "dft", "known_error": "On 18 oxides and halides of Np and Pu in our tests, each left out of the fit of its elements' energies, it missed measured formation enthalpies by 0.04 eV per atom on average, but, partly against estimated enthalpies, it put some halides 0.05 to 0.27 too low."}, "notes": ["A learned potential took the relaxation's first steps, and DFT finished it. No distortion of lower symmetry was looked for, except any that an order of spins or orbitals brings, so the crystal may be unstable against one.", "The values with spin–orbit coupling rest on a further run, with no atom moved and the spins started along c. All the others leave it out.", "The hull is built from a list of measured and predicted phases of these elements, in the same method. Most of those were relaxed by a learned potential and then loosely by DFT, which in a few left the potential's cell as it was.", "The energies of the metals with a U, and of O₂, F₂ and Cl₂, each have a shift that is fitted to measured formation enthalpies.", "The density takes Pu's mass number as 244.", "A label such as O1 counts that element's sites, in the structure's order.", "The formation energy is relative to Pu's fitted energy, Cl₂'s fitted energy and O₂'s fitted energy.", "Our list of phases has no other structure of this formula, so none was compared.", "The moments on plutonium are the spins alone, without the orbital moment, which opposes the spin and is usually as large or larger. The real moments on plutonium, and their order, may be quite different, or they may vanish.", "Plutonium has no stable isotope, so this crystal is radioactive.", "The formation energy isn't corrected for spin–orbit coupling.", "In our tests on NpO₂ and PuO₂, the gap in r²SCAN+U was 0.9 to 1.4 eV too narrow (against the measured gaps in McCleskey et al., J. Appl. Phys. 113, 013515, 2013).", "r²SCAN+U can choose the wrong magnetic order, or give one to a crystal that really has none."], "caution": "Some of these results are doubtful; see the notes after them.", "structure": {"cell": {"a": 5.815, "b": 8.432, "c": 8.841}, "sites": [["Pu", "4c", 0.0516, 0.25, 0.0627], ["Cl", "8d", 0.2041, 0.5525, 0.1169], ["O", "4c", 0.26, 0.25, 0.9265], ["O", "4c", 0.342, 0.25, 0.2936]], "relaxed_in": "r²SCAN+U (U = 1 eV on Pu)", "before_relaxation": {"source": "a guess, made by putting other elements into another crystal's structure, and relaxing or resizing it with learned potentials", "space_group": "Pnma", "cell": {"a": 5.832, "b": 8.413, "c": 8.806}, "sites": [["Pu", "4c", 0.0548, 0.25, 0.0683], ["Cl", "8d", 0.1745, 0.556, 0.1307], ["O", "4c", 0.2908, 0.25, 0.9474], ["O", "4c", 0.319, 0.25, 0.3027]]}}, "values": {"formation_energy_eV_per_atom": -2.139, "energy_above_hull_meV_per_atom": 28, "band_gap_eV": 1.61, "gap_is_direct": false, "least_direct_gap_eV": 1.63, "density_g_per_cm3": 5.32, "volume_Å3_per_atom": 21.68, "magnetic_order": "ferromagnetic", "kind_of_order_is_decided_in_this_method": true, "net_moment_μB_per_formula_unit": 2.0, "band_gap_with_spin_orbit_eV": 1.56, "dimensions_of_bonding": 3, "is_polar": false, "nearest_neighbours_Å": {"Pu–O": 1.71, "Pu–Cl": 2.74}, "neighbours": {"Pu": "3 O (1 at 1.71, 1 at 1.76 and 1 at 2.65 Å, the nearest two 179° apart) and 4 Cl at 2.74 Å [distorted PuO₃Cl₄ pentagonal bipyramid]", "Cl": "2 Pu at 2.74 Å (107° apart)", "O1": "1 Pu at 1.71 Å", "O2": "2 Pu at 1.76 and 2.65 Å (176° apart)"}, "lowest_mixture_of_other_formulas": [{"formula": "PuO2", "space_group": "Fm-3m", "share_of_atoms": 0.6, "formation_energy_eV_per_atom": -3.613, "structure_is_from": "the Materials Project"}, {"formula": "Cl2", "share_of_atoms": 0.4}], "energy_above_that_mixture_meV_per_atom": 28}, "notes_on_the_results": {"notes": ["Through its 4 Cl and 3 O, Pu shares edges with 2 Pu, and corners with 2 Pu.", "Occupations of the f shells' natural orbitals, out of 1 for each spin, with U = 1 eV on Pu: Pu, majority 0.99 × 2, 0.69, 0.40, 0.38, 0.09, 0.08 and minority 0.63, 0.28, 0.27, 0.08, 0.07, 0.03, 0.02. These 5f orbitals are found without spin–orbit coupling, which would mix them, so the real states are combinations of them.", "The electrons with a U may settle in several states, and this is the lowest that a search found in this cell.", "The band gap is indirect, from a point near k = (0.4, 0, 0) to Γ. Both edges of the gap belong to the majority spin. The least direct gap within one spin lies at a point near k = (0.4, 0, 0). Here k is in the reciprocal axes of the conventional cell."]}, "run_times": {"relaxation_and_ground_state": ["The learned potential PET-OMat, first guess at the structure, which DFT may not use (20 atoms): 12 s on 4 vCPUs (AMD EPYC).", "r²SCAN+U single point, 11 runs (20 atoms): from 41 s (24 k-points, light settings) to 2.4 min (24 k-points, spin-polarised, light settings) on 4 vCPUs, summing to 19 min.", "r²SCAN+U single point, 12 runs (spin-polarised): from 26 s (40 atoms, 12 k-points, light settings) to 4.9 min (20 atoms, 120 k-points) on 16 vCPUs, summing to 17 min.", "r²SCAN+U search for the lowest filling of the orbitals, 2 runs (20 atoms, 8 k-points, spin-polarised, light settings): 42 to 99 s each on 4 vCPUs.", "r²SCAN+U relaxation (20 atoms, 24 k-points, spin-polarised, 11 steps): 96 s on 16 vCPUs (AMD EPYC).", "r²SCAN+U single point with band energies, 3 runs (20 atoms, spin-polarised): from 20 s (16 k-points, bands at 17 k-points) to 2.1 min (120 k-points, bands at 14 k-points) on 16 vCPUs, summing to 4.3 min.", "r²SCAN+U+SOC single point with band energies (20 atoms, 16 k-points, bands at 17 k-points): 2.8 min on 16 vCPUs (AMD EPYC).", "Together these used 8.3 vCPU-hours."]}}